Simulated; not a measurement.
{"formula": "BaSrZrSnO6", "space_group": "F-43m", "property": "Pockels effect", "method": {"name": "r²SCAN perturbation theory for χ⁽²⁾, the Raman tensors, the Born charges and the vibrations at Γ, in a clamped cell at 0 K and at low optical frequency", "program": "The DFT code, with our own scripts for combining those by Veithen, Gonze and Ghosez's formula", "known_error": "In our tests of χ⁽²⁾, from which the electrons' part follows, on 17 crystals with gaps over 1.5 eV in r²SCAN, a main entry was typically 15% from the one measured with infrared light and at worst 3 times it, in NaNO₂, and small entries were far rougher."}, "notes": ["The electrons' response keeps r²SCAN's own gap, which is about 5.1 eV on its k-mesh, though a mesh can miss the band edges. The electrons' part of r doesn't rest on the vibrations, and is given for its own best directions.", "The values leave out spin–orbit coupling.", "The remaining notes are on the crystal's structure and ground state.", "The gap in r²SCAN is typically 20 to 30% too narrow, by our tests."], "caution": "Some of these results are doubtful; see the notes after them.", "structure": {"cell": {"a": 8.27}, "sites": [["Ba", "4a", 0, 0, 0], ["Sr", "4b", 0.5, 0.5, 0.5], ["Zr", "4c", 0.25, 0.25, 0.25], ["Sn", "4d", 0.75, 0.75, 0.75], ["O", "24g", 0.5016, 0.25, 0.25]], "relaxed_in": "r²SCAN", "starting_structure": "a calculated one from the Materials Project"}, "values": {"largest_r_pm_per_V": null, "largest_n3r_pm_per_V": null, "largest_n3r_over_the_permittivity_along_the_field_pm_per_V": null, "largest_electrons_part_pm_per_V": 0.02, "refractive_index": 2.029}, "ground_state": {"method": "r²SCAN", "program": "dft", "energy_above_hull_meV_per_atom": 20, "magnetic_order": "none"}, "notes_on_the_results": {"notes": ["No r is given. A vibration at Γ is imaginary, at 112i cm⁻¹, so in r²SCAN the crystal would distort, unless zero-point motion or heat holds it. The ions' response is given only at a minimum. That vibration's kinetic energy is 100% O. Moving the atoms along the vibration at 112i cm⁻¹ would lower the space group to I-4, R3 or Cm, or further, depending on how its components are combined."]}, "run_times": {"this_property": ["r²SCAN DFPT Raman tensors and χ⁽²⁾ with their ground state (10 atoms, 3×3×3 k-mesh, 4×4×4 k-mesh for the density and further k-points of its own for the field's response): 18 s on 16 vCPUs (Intel Xeon).", "r²SCAN DFPT Γ-point phonons, permittivity and Born charges with their ground state (10 atoms, 4×4×4 k-mesh, further k-points of its own for the field's response): 39 s on 4 vCPUs (AMD EPYC).", "Together these used 7.4 vCPU-minutes."]}}